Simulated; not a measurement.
{"formula": "GaN", "space_group": "P6_3mc", "property": "the band gap in LAK, TASK, mTASK or HLE17, semilocal stand-ins for a hybrid", "method": {"name": "a meta-GGA made for gaps, starting from the crystal as relaxed in r²SCAN", "program": "VASP 6.6.1", "settings": {"functional": "TASK"}, "run_in": "TASK", "in_general": "Each meta-GGA is self-consistent on the ground state's structure and magnetic order, without spin–orbit coupling. In our tests against measured gaps, mean errors for s–p semiconductors and wide-gap insulators were: TASK +0.1 and −0.5 eV, mTASK +0.4 and +0.5, LAK −0.2 and −2.4, HLE17 −0.3 and −1.7, and r²SCAN −0.6 and −2.5. All were low for oxides with empty d shells, and TASK averaged −0.7 in oxides and fluorides. VASP gives the levels, and our own scripts find the band edges. Any check in GPAW calls Libxc through a wrapper of our own for LAK and HLE17, and makes some of its PAW files afresh."}, "structure": {"cell": {"a": 3.183, "c": 5.183}, "sites": [["Ga", "2b", "1/3", "2/3", 0], ["N", "2b", "1/3", "2/3", 0.3769]], "relaxed_in": "r²SCAN", "starting_structure": "a calculated one from the Materials Project"}, "values": {"band_gap_in_TASK_in_eV": 2.99, "excess_of_the_least_direct_gap_over_the_band_gap_in_TASK_in_eV": 0}, "notes_on_the_results": {"notes": ["Band gap in TASK, by VASP, on the structure that r²SCAN gave: 2.99 eV, direct, at Γ.", "Band gap in r²SCAN itself, by our DFT code in the ground state: 2.35 eV, direct, at Γ."]}, "run_times": {"this_calculation": ["VASP, TASK ground state and band-edge search (4 atoms, 245 k-points): 39 s on 16 vCPUs (AMD EPYC)."]}}